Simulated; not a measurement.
{"material": "amorphous Si₄₆Te₃₁S₂₃", "nominal_atomic_percent": {"S": 23.0, "Si": 46.0, "Te": 31.0}, "how_its_cells_were_made": "A learned potential (a NEP) cooled 6 melts of about 100 atoms (starting temperature 1200 K) at 0.7 K/ps, under 0.3 GPa, and another, PET-MAD, annealed them. VASP, in r²SCAN+rVV10 without spin, then relaxed each glass's atoms and volume at 0 K. The melts were cooled under a load, which was chosen to bring six trial glasses near their measured densities. So fast a quench leaves more disorder than a real glass has, and the composition may really crystallise or unmix.", "cell": "Number 2 of 6. One cell's values scatter about the glass's.", "atoms_in_the_cell": {"S": 23, "Si": 46, "Te": 31}, "structure": {"method": "A learned potential's quench, last relaxed in r²SCAN+rVV10 by our DFT code.", "cubic_cell_side_angstrom": 14.364, "positions_angstrom": {"S": [[13.43, 14.02, 4.8], [10.36, 4.93, 9.46], [0.23, 5.37, 4.88], [3.18, 8.14, 6.59], [6.15, 13.58, 4.84], [11.12, 5.26, 5.99], [0.4, 2.72, 13.94], [2.09, 4.82, 11.85], [7.94, 5.99, 7.55], [3.79, 2.96, 14.09], [1.35, 1.21, 3.03], [9.12, 8.41, 9.97], [2.41, 8.74, 3.1], [12.44, 7.4, 9.92], [5.62, 13.42, 0.62], [13.28, 4.91, 11.62], [13.44, 13.63, 8.48], [12.09, 0.38, 12.93], [3.01, 11.77, 10.48], [9.25, 1.26, 8.75], [4.2, 11.79, 7.23], [2.73, 12.01, 2.02], [13.6, 8.32, 13.03]], "Si": [[12.52, 13.2, 6.57], [4.65, 12.07, 5.16], [4.6, 13.19, 13.14], [11.16, 9.02, 9.52], [4.3, 11.12, 12.12], [11.06, 13.24, 14.13], [4.37, 2.9, 1.84], [0.7, 4.24, 6.66], [6.27, 0.21, 6.78], [1.19, 8.86, 6.23], [10.23, 13.77, 6.04], [8.76, 6.34, 9.5], [4.62, 7.5, 13.39], [3.58, 1.07, 3.17], [13.03, 3.9, 13.49], [8.93, 2.54, 7.05], [2.52, 12.26, 4.13], [4.12, 13.9, 7.66], [6.88, 7.3, 2.54], [1.25, 14.19, 4.65], [5.64, 10.02, 4.54], [12.09, 9.87, 13.05], [12.4, 6.84, 12.0], [7.57, 6.13, 11.46], [3.6, 13.81, 9.98], [3.62, 13.88, 1.4], [14.1, 7.03, 6.18], [9.09, 10.47, 6.6], [6.99, 4.63, 14.25], [5.68, 6.35, 0.75], [10.74, 6.6, 13.66], [9.68, 4.74, 7.46], [2.01, 4.09, 13.88], [0.53, 0.84, 8.18], [3.9, 8.45, 4.6], [3.93, 5.85, 11.88], [11.07, 9.29, 7.17], [8.98, 5.17, 13.12], [2.27, 0.67, 6.6], [11.39, 2.25, 13.68], [8.48, 13.97, 7.58], [6.02, 7.91, 11.57], [4.09, 5.23, 2.04], [1.38, 10.19, 4.38], [12.75, 10.81, 6.45], [11.74, 7.37, 5.93]], "Te": [[6.67, 9.81, 2.26], [0.37, 10.4, 8.01], [9.04, 6.1, 2.97], [2.9, 3.1, 6.29], [9.99, 1.65, 4.94], [3.0, 9.4, 13.49], [6.59, 10.31, 11.43], [2.27, 13.96, 13.61], [5.95, 4.16, 11.85], [13.05, 11.65, 0.16], [11.28, 2.39, 1.81], [13.25, 10.42, 3.93], [6.91, 2.73, 1.55], [6.42, 2.73, 6.72], [4.34, 7.12, 9.78], [7.08, 8.95, 6.29], [5.73, 0.05, 11.2], [5.15, 6.21, 4.25], [9.4, 2.79, 12.26], [9.86, 8.98, 13.96], [0.67, 6.08, 8.35], [1.77, 5.89, 1.28], [9.65, 11.83, 4.52], [11.05, 8.04, 3.52], [12.39, 5.51, 0.96], [8.63, 11.78, 8.74], [1.7, 1.12, 10.41], [9.03, 12.11, 13.4], [9.95, 14.29, 1.73], [11.82, 11.05, 10.83], [13.31, 2.63, 7.43]]}}, "density": {"method": "The volume that VASP's r²SCAN+rVV10 gave after the learned potential's quench.", "known_error": "It was about 4% under the measured density in 32 chalcogenide glasses and films.", "g_per_cm3": 3.35}, "thermal_conductivity": {"method": "Calculated by the harmonic theory of Allen and Feldman, in r²SCAN+rVV10 without spin, by our plane-wave PAW DFT code. That relaxed the cell's atoms again at its volume, to 0.003 eV/Å, and found its force constants by perturbation theory, at 300 eV and Γ. They were interpolated to 4×4×4 wavevectors, with the long-ranged forces of the Born charges. A mode's diffusivity sums its couplings to the others by the heat flux, and we gave that sum's delta function a Gaussian's standard deviation of 0.63 meV, which is four spacings of the lower half of the modes. The modes have Bose–Einstein statistics, and the structure is frozen at every temperature. Anharmonicity, the long free paths of sound waves, any electrons' heat and a film's interfaces are left out.", "known_error": "It usually reads low, and it failed its check on changes. For about 35 chalcogenide glasses and films at room temperature, it gave a median of about 0.75 of the measured value, and 0.6 to 1.15 for eight in ten. Most bulk selenides read about 0.7, as did Ge₂Sb₂Te₅, the best-measured film, while one laboratory's films and two Te-rich glasses mostly read high. It followed the changes among bulk Ge–Ga–Se glasses, but among like tellurides it did worse than assuming none. Other temperatures are unchecked, and many such glasses soften or crystallise below 600 K.", "at_300_k_w_per_m_k": 0.177, "along_x_y_and_z_at_300_k_w_per_m_k": [0.196, 0.2, 0.137], "by_temperature_w_per_m_k": {"100 K": 0.138, "150 K": 0.156, "200 K": 0.167, "250 K": 0.173, "300 K": 0.177, "400 K": 0.182, "500 K": 0.184, "600 K": 0.186}}, "dielectric_response": {"method": "Perturbation theory in r²SCAN+rVV10 by our DFT code, on one shifted k-point, with the ions' part from the harmonic modes at Γ. One soft mode can dominate that part in a cell.", "known_error": "These weren't checked against measurements, and defect levels in a quenched cell's gap can inflate them. In 99 chalcogenide cells the electronic constant was a median 6% above that of a method in VASP, and the static one 9%. In this cell, the program warned that the k-points may be too few for this response.", "electronic_dielectric_constant": 7.39, "static_dielectric_constant": 9.84, "mean_born_charges_e": {"S": -1.7, "Si": 1.41, "Te": -0.84}}, "run_times": ["r²SCAN+rVV10 relaxation, perturbation theory with a field and Allen–Feldman sums in our DFT code (100 atoms): 662 s on 16 vCPUs (AMD EPYC)."]}